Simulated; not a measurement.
{"formula": "K2ReCl6", "space_group": "Fm-3m", "property": "magnetic ordering temperature, exchange couplings and magnons", "method": {"name": "r²SCAN+rVV10 fit to collinear orders' energies, with a classical Monte Carlo", "program": "The DFT code and UppASD 6.0.2", "known_error": "On insulators in our tests, it came within a quarter of the measured ordering temperature for 8 of 17, and was mostly too high."}, "notes": ["The couplings are from the energies of collinear orders, with the relaxed crystal held. 8 runs were made, in cells of up to 36 atoms. The k-meshes have 12 to 36 points.", "The Curie–Weiss temperature is much rougher than an ordering temperature, and can have the wrong sign where couplings compete.", "A coupling's neighbours are the number of such pairs that an atom of its first site has, on average.", "With the same couplings, quantum spins S would have mean-field and Curie–Weiss temperatures (S + 1)/S times as large as these classical ones.", "The values leave out spin–orbit coupling.", "The remaining notes are on the crystal's structure and ground state.", "Without a U, the gap in r²SCAN+rVV10 of a compound with moments on an open d shell can be several times too narrow.", "The magnetic orders were compared without spin–orbit coupling, which is strong on Re, and can change which is lowest.", "r²SCAN+rVV10 can choose the wrong magnetic order, or give one to a crystal that really has none."], "caution": "Some of these results are doubtful; see the notes after them.", "structure": {"cell": {"a": 9.73}, "sites": [["K", "8c", 0.25, 0.25, 0.25], ["Re", "4a", 0, 0, 0], ["Cl", "24e", 0.2424, 0, 0]], "relaxed_in": "r²SCAN+rVV10", "starting_structure": "a measured one from the Crystallography Open Database"}, "values": {"neel_temperature_K": null, "mean_field_temperature_K": 35, "curie_weiss_temperature_K": -106, "model_keeps_the_order": true, "magnon_bandwidth_meV": 12, "fastest_magnon_speed_km_per_s": 9.0, "mean_spins_with_what_they_induce_μB": {"Re": 3.0}, "chief_couplings": [{"pair": "Re–Re", "distance_Å": 6.88, "neighbours": 12, "spins": "67% opposed", "J_meV": -2.28}]}, "measured": ["Measured: Curie-Weiss temperature -55 K.", "Measured: Curie-Weiss temperature -90 K (magnetic susceptibility)."], "ground_state": {"method": "r²SCAN+rVV10", "program": "dft", "energy_above_hull_meV_per_atom": 0, "magnetic_order": "antiferromagnetic"}, "notes_on_the_results": {"notes": ["They are fitted to E = −Σ J e·e over pairs of unit vectors, so a positive J favours parallel spins. There is 1 coupling, out to 6.9 Å, which takes in those of longer bonds. The fit misses the energies by 0.10 meV per spin, where those energies span 18 meV per spin.", "All of one atom's couplings add up to: Re +9.13 meV. In such a sum each counts as positive where it favours this order. In the model, parallel spins lie 18 meV per spin above this order, with the structure held.", "In the model this order is stable against every small turn, so no spiral, canting or other order lies lower.", "In a classical Monte Carlo (UppASD) it orders at 12 K, against 35 K in mean field. In two directions or three the order has next to no stiffness against a slow twist, since its couplings are weak there, or cancel. The Monte Carlo's figure then rests on what little holds the order together, and on the shape of the sample that was simulated, so it isn't given as a value. Whether and where the real crystal orders would also depend on quantum fluctuations and on the anisotropy, which is left out.", "The magnons are from linear spin-wave theory without anisotropy. The long waves' speed in the slowest direction couldn't be settled."]}, "run_times": {"this_property": ["r²SCAN+rVV10 single point, 4 runs (18 atoms, spin-polarised): from 11 s (25 k-points) to 16 s (36 k-points) on 4 vCPUs (AMD EPYC), summing to 55 s.", "r²SCAN+rVV10 single point, 4 runs (36 atoms, spin-polarised): from 9 s (12 k-points) to 15 s (16 k-points) on 16 vCPUs (AMD EPYC), summing to 46 s.", "UppASD, classical Heisenberg Monte Carlo temperature scan with the model's ground state and spin waves (2 spins and 12 couplings per cell, supercells of some thousands of spins): 24 s on 16 vCPUs (AMD EPYC).", "Together these used 22 vCPU-minutes."]}}